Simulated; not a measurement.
{"formula": "Nd3IrO7", "space_group": "P2_1/c", "property": "relaxed structure and formation energy", "method": {"name": "r²SCAN", "program": "our DFT code", "known_error": "On compounds of trivalent lanthanides with 4f in the core in our tests, it missed measured volumes by 1.5% and five formation enthalpies by 0.1 eV per atom on average. Its competing phases and elements may have used any of our builds. Put on one zero, their energies agreed within 0.13 meV per atom in nine of ten, but about one magnetic run in fifty ended in another state."}, "notes": ["A learned potential took the relaxation's first steps, and DFT finished it. No distortion of lower symmetry was looked for, except any that an order of spins or orbitals brings, so the crystal may be unstable against one.", "The values with spin–orbit coupling rest on a further run, with no atom moved and the spins started along c. All the others leave it out.", "The hull is built from a list of measured and predicted phases of these elements, in the same method. Most of those were relaxed by a learned potential and then loosely by DFT, which in a few left the potential's cell as it was.", "A label such as Nd1 counts that element's sites, in the structure's order.", "The formation energy is relative to double hcp Nd, fcc Ir and O₂ molecules.", "Nd is calculated as trivalent, with its 4f electrons held in the core, so their moment and levels are left out. Its PAW file is pslibrary's, regenerated with an added f projector that was set by agreement with VASP.", "Holding 4f in the core leaves false steps in formation energy from one lanthanide to the next. In our tests against measurement, and relative to La₂O₃, the sesquioxides in plain r²SCAN are bound too weakly by 0.4 eV for each Pr, 0.25 for Nd and 0.1 for Sm, and too strongly by up to 0.1 for Tb to Er and 0.2 for Tm. Gd's and Lu's, with 4f in the valence, are 0.15 and 0.2 too weak on that scale. The steps are smaller in alloys. The energy above the hull mostly cancels these steps. A frozen 4f shell overstates the lanthanides' contraction. In our r²SCAN tests against measured cells, insulators' volumes were typically 2% too large with Pr or Nd and 1 to 2% too small with Dy to Tm, against 0.5% too large with Y, La or Lu.", "With spin–orbit coupling a gap in r²SCAN is usually too narrow, so it needn't be nearer the real one than the gap without.", "Its values with spin–orbit coupling are our DFT code's without it, plus the changes that VASP finds in r²SCAN, since our DFT code can't add it with our PAW files that hold 4f electrons in the core.", "The magnetic orders were compared without spin–orbit coupling, which is strong on Ir, and can change which is lowest.", "r²SCAN can choose the wrong magnetic order, or give one to a crystal that really has none."], "caution": "Some of these results are doubtful; see the notes after them.", "structure": {"cell": {"a": 6.646, "b": 7.492, "c": 13.227, "beta": 110.95}, "sites": [["Nd", "4e", 0.0282, 0.2446, 0.2915], ["Nd", "4e", 0.4117, 0.7413, 0.485], ["Nd", "4e", 0.4695, 0.0008, 0.745], ["Ir", "2a", 0, 0, 0], ["Ir", "2c", 0, 0, 0.5], ["O", "4e", 0.0213, 0.5473, 0.3627], ["O", "4e", 0.0809, 0.0408, 0.661], ["O", "4e", 0.0909, 0.7497, 0.549], ["O", "4e", 0.2935, 0.0411, 0.5158], ["O", "4e", 0.326, 0.0397, 0.054], ["O", "4e", 0.3381, 0.7248, 0.8017], ["O", "4e", 0.3927, 0.236, 0.3299]], "relaxed_in": "r²SCAN", "before_relaxation": {"source": "a calculated one from the Materials Project", "space_group": "P2_1/c", "cell": {"a": 6.644, "b": 7.505, "c": 13.218, "beta": 111.01}, "sites": [["Nd", "4e", 0.0281, 0.2447, 0.2916], ["Nd", "4e", 0.4117, 0.7409, 0.485], ["Nd", "4e", 0.4694, 0.0011, 0.7447], ["Ir", "2a", 0, 0, 0], ["Ir", "2c", 0, 0, 0.5], ["O", "4e", 0.0218, 0.5478, 0.3622], ["O", "4e", 0.0794, 0.0414, 0.6615], ["O", "4e", 0.0939, 0.7497, 0.5503], ["O", "4e", 0.2953, 0.0419, 0.517], ["O", "4e", 0.328, 0.0402, 0.0542], ["O", "4e", 0.3381, 0.7248, 0.8015], ["O", "4e", 0.3926, 0.2357, 0.3298]]}}, "values": {"formation_energy_eV_per_atom": -2.813, "energy_above_hull_meV_per_atom": 0, "band_gap_eV": 0.65, "gap_is_direct": false, "least_direct_gap_eV": 0.69, "density_g_per_cm3": 7.96, "volume_Å3_per_atom": 13.98, "magnetic_order_without_4f_moments": "ferrimagnetic", "kind_of_order_is_decided_in_this_method": true, "net_moment_without_4f_moments_μB_per_formula_unit": 0.0, "formation_energy_with_spin_orbit_eV_per_atom": -2.812, "band_gap_with_spin_orbit_eV": 0.52, "dimensions_of_bonding": 3, "is_polar": false, "nearest_neighbours_Å": {"Ir–O": 1.9, "Nd–O": 2.29}, "neighbours": {"Nd1": "7 O at 2.29 to 2.50 Å [distorted NdO₇ pentagonal bipyramid; 1 more O at 3.24 Å]", "Nd2": "8 O (7 at 2.31 to 2.56 and 1 at 2.91 Å) [1 more O at 3.55 Å]", "Nd3": "7 O (6 at 2.32 to 2.53 and 1 at 2.85 Å) [2 more O at 3.45 Å]", "Ir1 and Ir2": "6 O at 1.90 to 2.05 Å [IrO₆ octahedron, angles 82 to 98°]", "O1": "1 Ir at 1.90 Å and 3 Nd (1 at 2.44, 1 at 2.46 and 1 at 2.91 Å)", "O2 and O5": "1 Ir at 2.02 to 2.05 Å and 3 Nd at 2.41 to 2.53 Å", "O3": "2 Ir at 2.00 and 2.01 Å (138° apart) and 2 Nd at 2.50 and 2.56 Å", "O4": "1 Ir at 1.91 Å and 3 Nd (1 at 2.46, 1 at 2.55 and 1 at 2.85 Å)", "O6 and O7": "4 Nd at 2.29 to 2.46 Å"}, "shortest_distances_of_other_pairs_Å": {"Nd–Ir": 3.34, "Nd–Nd": 3.66, "Ir–Ir": 3.75}, "lowest_mixture_of_other_formulas": [{"formula": "Nd5Ir2O12", "space_group": "C2/m", "share_of_atoms": 0.576, "formation_energy_eV_per_atom": -2.76, "structure_is_from": "Alexandria"}, {"formula": "Nd6IrO12", "space_group": "R-3", "share_of_atoms": 0.288, "formation_energy_eV_per_atom": -3.072, "structure_is_from": "Alexandria"}, {"formula": "Nd2IrO6", "space_group": "P2_12_12_1", "share_of_atoms": 0.136, "formation_energy_eV_per_atom": -2.435, "structure_is_by_analogy": true}], "energy_above_that_mixture_meV_per_atom": -7}, "measured": ["Measured: volume 13.83 Å³/atom (diffraction)."], "notes_on_the_results": {"notes": ["Through its 7 O, Nd1 shares edges with 5 Nd and 2 Ir, and corners with 5 Nd and 2 Ir. Through its 8 O, Nd2 shares a face with 1 Ir, edges with 7 Nd and 1 Ir, and corners with 3 Nd and 2 Ir. Through its 7 O, Nd3 shares edges with 8 Nd and 1 Ir, and corners with 2 Nd and 1 Ir. Through its 6 O, Ir1 shares faces with 2 Nd, edges with 2 Nd, and corners with 6 Nd and 2 Ir (Ir–O–Ir 138°). Through its 6 O, Ir2 shares edges with 6 Nd, and corners with 4 Nd and 2 Ir (Ir–O–Ir 138°).", "Another structure of this formula, one from the Materials Project in space group Cmcm, lies 12 meV per atom above the crystal.", "The relaxed crystal is itself among the listed phases, one from the Materials Project, and the Materials Project or the COD lists a sample in its space group.", "Its opposed Ir moments are equal, as in an antiferromagnet, and it counts as ferrimagnetic only because no symmetry relates their sites.", "The band gap runs from the top of the valence bands at the zone-boundary point k = (0.5, 0, 0) in the spin of the positive moments to the bottom of the conduction bands at a point near k = (0.5, 0.35, 0) in the other. At their nearest, the two edges' k-points lie 0.30 Å⁻¹ apart. The least direct gap within one spin lies at a point near k = (0.08, 0.39, −0.17). Here k is in the reciprocal axes of the conventional cell.", "In VASP's r²SCAN, the gap with spin–orbit coupling is 0.52 eV, against 0.66 eV without it. Its band edges weren't searched for again with spin–orbit coupling, so its gap with that may be too wide.", "Without a U, the gap in r²SCAN of a compound with moments on an open d shell can be several times too narrow.", "By the formula's charges, its Ir has four 5d electrons, and in an octahedron spin–orbit coupling usually leaves such an ion with no moment (J = 0). So the real crystal may well have no moments on Ir, and no order of them. In our tests K₂OsBr₆ and Ba₂YIrO₆ kept their moments even with the coupling, though both are really non-magnetic (Warzanowski et al., doi:10.1103/PhysRevB.108.125120, 2023; and Hammerath et al., arXiv:1707.06027, 2017)."]}, "run_times": {"relaxation_and_ground_state": ["The learned potential PET-OMat, first guess at the structure, which DFT may not use (44 atoms): 9 s on 4 vCPUs (Intel Xeon).", "Our DFT code, r²SCAN single point, 30 runs: from 15 s (44 atoms, 36 k-points, light settings) to 2.7 min (88 atoms, 18 k-points, spin-polarised, light settings) on 16 vCPUs, summing to 26 min.", "Our DFT code, r²SCAN relaxation, 3 runs (spin-polarised): from 37 s (44 atoms, 36 k-points, 7 steps) to 80 s (88 atoms, 18 k-points, 8 steps) on 16 vCPUs (AMD EPYC), summing to 3.0 min.", "Our DFT code, r²SCAN single point with band energies, 2 runs (44 atoms, 72 k-points, spin-polarised): 94 s (bands at 49 k-points) and 97 s (bands at 67 k-points) on 16 vCPUs (AMD EPYC)."]}}